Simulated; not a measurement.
{"step": "NHNH* → 2 NH*", "face": "Rh(211)", "about": "Part of a network of reactions for the thermal atomic layer deposition of Rh on itself. The slab was cut from the crystal at rev-vdW-DF2's lattice (a = 3.811 Å), and is 8.4 Å thick, with its lowest 50% of atoms held. It has (111) terraces three atoms wide, between (100) steps. In rev-vdW-DF2's tests of this slab with Cl, CO and an adatom, a finer k-mesh than the energies' moved an energy of adsorption by up to 0.02 eV (1.3%), a wider cell (where the site was the same) by 0.006 eV (0.4%), and more held layers by 0.03 eV (1.7%), where the percentages are of those energies' mean size. The clean slab has no moment in rev-vdW-DF2, but r²SCAN+rVV10 has a magnetic state that is 2 meV an atom lower, which isn't used.", "method": "Plane-wave PAW DFT in our DFT code. rev-vdW-DF2 made the structures and vibrations, from starts that learned potentials proposed, and r²SCAN+rVV10, optB88-vdW and RPBE are single points on those structures. optB88-vdW is close kin to rev-vdW-DF2, so their agreement shows little, and RPBE has no dispersion, so it binds large fragments too weakly. A star marks what is adsorbed. Each fragment is alone in its cell on a clean face, where a film that grows is crowded and rough. Energies are electronic, with no zero-point energy unless they say so. The slab is Rh72, with its lowest 36 atoms held, in a cell of 1.07 nm² by 25 Å, with a dipole correction. Its k-mesh is 2×2 shifted for structures and 3×3 for energies, which are extrapolated from a Gaussian smearing of 0.2 eV. Each energy had a search for lower electronic states. rev-vdW-DF2's also tested for a magnet, and the other methods have spin only where it found one. Wavenumbers are with the slab held still, so by the reduced mass the stretch of a bond to one of its atoms is too low, by up to about half where that atom is much the lighter. Reactants and products are each at their lowest found, and apart, from runs that aren't among those timed here. Free molecules and solids were relaxed in rev-vdW-DF2 too, in cells and meshes of their own, and each method has one cutoff for them and the slab. Atoms count as bonded within 1.22 times the sum of their covalent radii plus 0.1 Å, and hollows of different stacking aren't told apart.", "search": "The learned potential PET-MAD began 18 scans and 40 guesses with the bonds half made, and refined the lowest, which it also tried at 24 other places. Another learned potential climbed from 32 copies of the lowest tops. DFT tried 2 of the lowest paths, and a lower one may exist. Moves between sites and conformers are taken to be faster than the step. One calculator jumped between all these structures, which is the likely cause of any warning on its trajectory's energy.", "known_errors": ["Against 15 barriers of small molecules on Ru, Rh, Ir and NiAl, derived from measurements (three are those of functionals that match molecular beams, one of them RPBE), the mean absolute error was 0.41 eV (46% of the mean size) in rev-vdW-DF2, 0.50 (55%) in r²SCAN+rVV10, 0.35 (39%) in optB88-vdW and 0.16 (18%) in RPBE. On average rev-vdW-DF2 put the 7 from the gas 0.56 eV (77%) too low, the 5 splittings on the surface 0.29 eV (31%) too low and the 3 recombinations 0.28 eV (22%) too high. In rev-vdW-DF2, 29 differences between them of over 0.2 eV (0.87 on average) were 58% off, and 86% had the right sign. So rev-vdW-DF2 missed our pass mark (0.2 eV and 25%, with differences under 50% off and 85% right in sign). RPBE met it. Trends between faces are barely tested. No measured case had a halogen, a precursor or a large ligand, or was on Mo or a silicide.", "A random 162 steps were searched again on PET-MAD alone, about three times as hard and from another seed. In rev-vdW-DF2 its top was over 0.1 eV lower (about 14% of a typical barrier) in 24, and that much higher in 11. Only 10 of the lower ones were converged saddles that lead to the products, and those were at most 0.5 eV lower.", "As a test of the program alone, VASP made r²SCAN+rVV10 single points on the same structures for 1099 steps of smaller fragments without spin. Its barriers differed from our DFT code's by a mean 0.004 eV (0.6% of their mean size), and by at most 0.03."], "outcome": "The top is a saddle that was converged on DFT's forces, with a negative curvature along its mode. DFT relaxations from its two sides gave the structures before and after it. Those could stop at 0.05 eV/Å, so either may be a shelf and no true minimum.", "top_above_the_reactants_eV": {"rev-vdW-DF2": 0.79, "r²SCAN+rVV10": 0.83, "optB88-vdW": 0.77, "RPBE": 0.77, "range": "0.06 eV, 8% of their mean size (0.06 eV without RPBE)"}, "top_above_the_free_molecule_eV": {"rev-vdW-DF2": -1.87, "r²SCAN+rVV10": -2.19, "optB88-vdW": -1.77, "RPBE": -0.75, "range": "1.44 eV, 88% of their mean size (0.42 eV without RPBE)", "signs": "agree"}, "reaction_energy_eV": {"rev-vdW-DF2": -1.07, "r²SCAN+rVV10": -1.07, "optB88-vdW": -1.1, "RPBE": -1.23, "range": "0.16 eV, 14% of their mean size (0.03 eV without RPBE)", "signs": "agree"}, "rates": {"about": "By transition-state theory, at kT/h over the highest in free energy of the top and the two sides, with no tunnelling, diffusion or count of equivalent paths. Where two fragments meet, a constant is per site, and is to be multiplied by both coverages. The adsorbate's atoms vibrate harmonically on a rigid slab, with imaginary modes and those under 50 cm⁻¹ raised to that, which understates the entropy of what is loosely bound.", "°C": [200, 300, 400], "forward": {"rev-vdW-DF2_zero_point_change_to_the_top_eV": -0.11, "rev-vdW-DF2_prefactor_over_the_top_at_300_°C_per_s": "1.2e+13", "log10_rate_constant_per_s": {"rev-vdW-DF2": [5.8, 7.1, 8.1], "r²SCAN+rVV10": [5.3, 6.8, 7.8], "optB88-vdW": [6.0, 7.3, 8.2], "RPBE": [5.9, 7.3, 8.2], "range": [0.7, 0.5, 0.4], "range_without_RPBE": [0.7, 0.5, 0.4]}}, "backward": {"rev-vdW-DF2_zero_point_change_to_the_top_eV": -0.02, "rev-vdW-DF2_prefactor_over_the_top_at_300_°C_per_s": "9.2e+12", "log10_rate_constant_per_s": {"rev-vdW-DF2": [-6.6, -3.1, -0.7], "r²SCAN+rVV10": [-7.0, -3.5, -1.0], "optB88-vdW": [-6.7, -3.2, -0.8], "RPBE": [-8.1, -4.4, -1.8], "range": [1.5, 1.3, 1.1], "range_without_RPBE": [0.4, 0.4, 0.3]}}, "from_the_gas": {"about": "Of an ideal gas that is trapped at every collision, and then either leaves or takes this step, on 15 sites a nm².", "collisions_per_site_and_s_at_10_Pa": [15000.0, 13000.0, 12000.0], "log10_chance_per_collision": {"rev-vdW-DF2": [0.0, 0.0, 0.0], "r²SCAN+rVV10": [0.0, 0.0, 0.0], "optB88-vdW": [0.0, 0.0, 0.0], "RPBE": [0.0, 0.0, 0.0], "range": [0.0, 0.0, 0.0], "range_without_RPBE": [0.0, 0.0, 0.0]}}}, "in_rev-vdW-DF2": {"apart": {"NHNH*": "N to 2 Rh (×2)", "NH*": "N to 3 Rh"}, "along_the_path": {"before": {"eV_against_the_top_on_the_structures_mesh": -0.42, "parting_N1–N3_Å": 1.41, "bonded": "N to 2 Rh (×2)"}, "top": {"eV_against_the_top_on_the_structures_mesh": 0.0, "parting_N1–N3_Å": 1.83, "bonded": "N to 2 Rh; N to 3 Rh"}, "after": {"eV_against_the_top_on_the_structures_mesh": -1.25, "parting_N1–N3_Å": 3.1, "bonded": "N to 2 Rh; N to 3 Rh"}}, "at_the_top": {"bonds_to_the_slab_Å": {"N1–Rh(s)": [1.95, 1.95], "N3–Rh(s)": [2.01, 2.01, 2.23]}, "own_bonds_Å": {"N1–H2": 1.03, "N1–N3": 1.83, "N3–H4": 1.04}, "bader_charge_e": -0.72, "bader_charges_e": {"N1": -0.73, "H2": 0.38, "N3": -0.74, "H4": 0.38}, "work_function_eV": {"clean": 5.15, "with_it": 4.69}, "d_band_centre_of_the_bonded_atoms_when_clean_eV": -1.76, "largest_move_of_a_slab_atom_Å": 0.14, "wavenumbers_cm-1": "529i 287 353 439 447 514 687 721 861 886 3210 3302", "structure_Å": "N1 0.00 0.00 1.05; H2 0.17 0.21 2.05; N3 1.03 1.26 0.21; H4 1.39 1.70 1.07; Rh(s) 0.52 -1.61 0.08; Rh(s) -1.68 0.18 0.08; Rh(s) -0.20 1.94 -1.24; Rh(s) 1.94 0.20 -1.24; Rh(s) 2.32 2.84 -0.70"}}, "notes": ["No barrier was sought between the gas and its adsorbed state."], "run_times": ["a search for a fragment's poses with the learned potential PET-MAD (76 atoms): 127 s on 16 vCPUs (Intel Xeon).", "a search for a step's saddles with the learned potential PET-MAD (76 atoms): 360 s on 16 vCPUs (AMD EPYC).", "rev-vdW-DF2 search for a saddle and its ends in our DFT code, with the learned potential PET-MAD choosing the steps (76 atoms): 527 s on 16 vCPUs (AMD EPYC).", "rev-vdW-DF2 relaxation of a slab in our DFT code (72 atoms): 34 s on 16 vCPUs (AMD EPYC).", "rev-vdW-DF2 single point on a slab in our DFT code, with a search for lower electronic states, 3 runs (72 to 76 atoms): 25 to 363 s each on 16 vCPUs (AMD EPYC).", "r²SCAN+rVV10 single point on a slab in our DFT code, with a search for lower electronic states, 2 runs (72 to 76 atoms): 122 to 462 s each on 16 vCPUs (AMD EPYC, Intel Xeon).", "optB88-vdW single point on a slab in our DFT code, with a search for lower electronic states, 2 runs (72 to 76 atoms): 38 to 44 s each on 16 vCPUs (AMD EPYC).", "RPBE single point on a slab in our DFT code, with a search for lower electronic states, 2 runs (72 to 76 atoms): 29 to 38 s each on 16 vCPUs (AMD EPYC).", "searches for saddles and their ends with a learned potential, and not DFT (76 atoms): 10 s on one shared H100.", "rev-vdW-DF2 force constants of an adsorbate by finite differences in our DFT code (76 atoms): 432 s on 16 vCPUs (AMD EPYC)."]}